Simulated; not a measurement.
{"formula": "Sc5Ti5Sn6", "space_group": "Amm2", "property": "Mössbauer parameters", "of": {"nucleus": "119Sn"}, "method": {"name": "r²SCAN", "program": "dft", "known_error": "In our tests its isomer shifts missed 27 measured ones by 0.12 mm/s on average, and its splittings were typically a quarter off, and too large for tin(II)."}, "notes": ["The parameters are for atoms at rest. Velocities are for the γ ray of 23.87 keV. The splitting has the sign of eQVzz, for the excited level's tabulated quadrupole moment Q of −132 mb (Stone, IAEA, INDC(NDS)-0833, 2021). A site's number counts its element's sites in the structure's order.", "The hyperfine field rests on the calculated magnetic order, leaves out its orbital and dipolar parts, and isn't given as a value. At Sb in Pd₂MnSb it was 15% too large (Phys. Rev. C 13, OSTI 7362589).", "The isomer shift is against CaSnO₃ or SnO₂, from the density at the nucleus by a straight line that is fitted to the measured shifts of 27 sites. How well it ranks similar crystals hasn't been tested.", "Spin–orbit coupling is left out, which can move the gradients at and beside Sn. In our tests it moved some heavy elements' by next to nothing, and Bi's in Bi₂Se₃ by over half.", "The gradients are those of the magnetic state, whose order, uneven filling of the orbitals or slight distortion can give a site a gradient or an asymmetry that the structure's symmetry forbids.", "The remaining notes are on the crystal's structure and ground state.", "r²SCAN can give a metal moments that are too large, or that the real one lacks, and can choose the wrong order."], "structure": {"cell": {"a": 5.703, "b": 14.241, "c": 8.309}, "sites": [["Sc", "2a", 0, 0, 0], ["Sc", "4d", 0, 0.1188, 0.3645], ["Sc", "4e", 0.5, 0.1198, 0.1268], ["Ti", "2b", 0.5, 0, 0.4928], ["Ti", "8f", 0.2512, 0.1672, 0.7455], ["Sn", "2a", 0, 0, 0.6412], ["Sn", "2b", 0.5, 0, 0.8457], ["Sn", "4d", 0, 0.1992, 0.0463], ["Sn", "4e", 0.5, 0.1952, 0.4455]], "relaxed_in": "r²SCAN", "starting_structure": "a guess, made by putting other elements into another crystal's structure, and relaxing or resizing it with learned potentials"}, "values": {"sites": {"Sn1": {"isomer_shift_mm_per_s": 1.73, "quadrupole_splitting_mm_per_s": -1.15, "Vzz_1e21_V_per_m2": 13.8, "asymmetry": 0.2, "Vzz_axis": "along a", "contact_hyperfine_field_T": null}, "Sn2": {"isomer_shift_mm_per_s": 1.71, "quadrupole_splitting_mm_per_s": -0.89, "Vzz_1e21_V_per_m2": 10.4, "asymmetry": 0.43, "Vzz_axis": "along a", "contact_hyperfine_field_T": null}, "Sn3": {"isomer_shift_mm_per_s": 1.73, "quadrupole_splitting_mm_per_s": -0.99, "Vzz_1e21_V_per_m2": 11.8, "asymmetry": 0.26, "Vzz_axis": "along a", "contact_hyperfine_field_T": null}, "Sn4": {"isomer_shift_mm_per_s": 1.72, "quadrupole_splitting_mm_per_s": -0.99, "Vzz_1e21_V_per_m2": 11.7, "asymmetry": 0.34, "Vzz_axis": "along a", "contact_hyperfine_field_T": null}}, "mean_isomer_shift_mm_per_s": 1.72}, "ground_state": {"method": "r²SCAN", "program": "dft", "energy_above_hull_meV_per_atom": 6, "magnetic_order": "ferromagnetic"}, "notes_on_the_results": {"notes": ["At Sn1 the calculation gives a contact hyperfine field of −23.7 T, counted as positive along the crystal's net spin moment.", "At Sn2 the calculation gives a contact hyperfine field of −22.5 T, counted as positive along the crystal's net spin moment.", "At Sn3 the calculation gives a contact hyperfine field of −23.8 T, counted as positive along the crystal's net spin moment.", "At Sn4 the calculation gives a contact hyperfine field of −23.8 T, counted as positive along the crystal's net spin moment.", "By Löwdin's projections, Sn1's valence shell holds 1.41 s and 3.38 p electrons, of which the p orbital along the axis of Vzz holds 1.03 electrons, and the two across it 1.18 each on average; Sn3's valence shell holds 1.40 s and 3.41 p electrons, of which the p orbital along the axis of Vzz holds 1.05 electrons, and the two across it 1.18 each on average; Sn4's valence shell holds 1.41 s and 3.38 p electrons, of which the p orbital along the axis of Vzz holds 1.04 electrons, and the two across it 1.17 each on average. These counts move charge from anions to cations, so they compare only between sites with like neighbours, and to about 0.03 electron. In our tests an imbalance of under 0.2 electron followed the gradient poorly. In a few test crystals an s electron was worth about +3.6 mm/s of shift, and a p electron −0.4."]}, "run_times": {"this_property": ["r²SCAN single point with electric field gradients, 2 runs (16 atoms, spin-polarised): 2.2 min (288 k-points) and 3.7 min (576 k-points) on 16 vCPUs (AMD EPYC).", "r²SCAN single point (16 atoms, 288 k-points, spin-polarised): 2.6 min on 16 vCPUs (AMD EPYC).", "Together these used 2.3 vCPU-hours."]}}